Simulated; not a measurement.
{"formula": "Y3Pd2AgIn3", "space_group": "P-62m", "property": "relaxed structure and formation energy", "method": {"name": "r²SCAN", "program": "dft", "known_error": "On alloys and other crystals with few anions or none in our tests, it missed measured formation enthalpies by 0.05 eV per atom and volumes by 1.5% on average. Its competing phases and elements may have used any of our builds. Put on one zero, their energies agreed within 0.13 meV per atom in nine of ten, but about one magnetic run in fifty ended in another state."}, "notes": ["A learned potential took the relaxation's first steps, and DFT finished it. No distortion of lower symmetry was looked for, except any that an order of spins or orbitals brings, so the crystal may be unstable against one.", "The hull is built from a list of measured and predicted phases of these elements, in the same method. Most of those were relaxed by a learned potential and then loosely by DFT, which in a few left the potential's cell as it was.", "In our tests the cohesive energies of 22 transition metals missed by 0.4 eV per atom on average, and a compound carries its elements' errors in proportion.", "The states at the Fermi level are averaged over about 0.1 eV.", "The formation energy is relative to hcp Y (ferromagnetic in r²SCAN, unlike the real metal; the moments lower that metal by about 40 meV per Y atom), fcc Pd (ferromagnetic in r²SCAN, unlike the real metal; the moments lower that metal by about 10 meV per Pd atom), fcc Ag and tetragonal In.", "Our list of phases has no other structure of this formula, so none was compared."], "structure": {"cell": {"a": 7.822, "c": 3.765}, "sites": [["Y", "3f", 0.4078, 0, 0], ["Pd", "2d", "1/3", "2/3", 0.5], ["Ag", "1a", 0, 0, 0], ["In", "3g", 0.7312, 0, 0.5]], "relaxed_in": "r²SCAN", "before_relaxation": {"source": "a calculated one from the Open Quantum Materials Database", "space_group": "P-62m", "cell": {"a": 7.795, "c": 3.865}, "sites": [["Y", "3f", 0.4096, 0, 0], ["Pd", "2d", "1/3", "2/3", 0.5], ["Ag", "1a", 0, 0, 0], ["In", "3g", 0.7333, 0, 0.5]]}}, "values": {"formation_energy_eV_per_atom": -0.776, "energy_above_hull_meV_per_atom": 0, "cohesive_energy_eV_per_atom": 4.18, "band_gap_eV": 0.0, "states_at_fermi_level_per_eV_per_atom": 0.51, "unenhanced_sommerfeld_coefficient_mJ_per_K2_per_mol_of_atoms": 1.21, "density_g_per_cm3": 7.76, "volume_Å3_per_atom": 22.16, "magnetic_order": "none", "dimensions_of_bonding": 3, "is_polar": false, "nearest_neighbours_Å": {"Ag–In": 2.82, "Pd–In": 2.89, "Y–Pd": 3.03}, "neighbours": {"Y": "4 Pd at 3.03 Å, 6 In (2 at 3.15 and 4 at 3.38 Å) and 1 Ag at 3.19 Å", "Pd": "3 In at 2.89 Å and 6 Y at 3.03 Å", "Ag": "6 In at 2.82 Å and 3 Y at 3.19 Å", "In": "2 Ag at 2.82 Å, 2 Pd at 2.89 Å and 6 Y (2 at 3.15 and 4 at 3.38 Å)"}, "shortest_distances_of_other_pairs_Å": {"In–In": 3.64, "Y–Y": 3.76, "Pd–Pd": 3.76, "Ag–Ag": 3.76}, "lowest_mixture_of_other_formulas": [{"formula": "YPdIn", "space_group": "P-62m", "share_of_atoms": 0.667, "formation_energy_eV_per_atom": -0.903, "structure_is_from": "the Materials Project"}, {"formula": "YAgIn", "space_group": "P-62m", "share_of_atoms": 0.333, "formation_energy_eV_per_atom": -0.513, "structure_is_by_analogy": true}], "energy_above_that_mixture_meV_per_atom": -3}, "notes_on_the_results": {"notes": ["The relaxed crystal is itself among the listed phases, one from OQMD.", "No lower state came from starting with parallel or opposed spins."]}, "run_times": {"relaxation_and_ground_state": ["The learned potential PET-MAD, first guess at the structure, which DFT may not use (9 atoms): 14 s on 4 vCPUs (Intel Xeon).", "r²SCAN single point, 10 runs (9 atoms): from 10 s (225 k-points, light settings) to 41 s (225 k-points, spin-polarised, light settings) on 4 vCPUs (AMD EPYC), summing to 3.1 min.", "r²SCAN single point, 4 runs (18 atoms, spin-polarised, light settings): from 13 s (5×5×5 k-mesh) to 44 s (162 k-points) on 16 vCPUs (AMD EPYC), summing to 1.8 min.", "r²SCAN relaxation (9 atoms, 250 k-points, 6 steps): 26 s on 4 vCPUs (AMD EPYC).", "r²SCAN relaxation (9 atoms, 637 k-points, 7 steps): 18 s on 16 vCPUs (AMD EPYC).", "r²SCAN single point with band energies (9 atoms, 275 k-points, bands at 132 k-points): 12 s on 16 vCPUs (AMD EPYC).", "Together these used 52 vCPU-minutes."]}}